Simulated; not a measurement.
{"formula": "YbMnO4", "space_group": "I4_1/amd", "property": "optical response and colour of a metal", "method": {"name": "r²SCAN+U (U = 1.7 eV on Mn)", "program": "dft", "known_error": "In our tests on 21 metals, its reflectance near 633 nm missed the measured one by 4 percentage points in the median, but by 19 to 28 in copper, TiN and AuAl₂, and in an earlier test by 38 in VN."}, "notes": ["The spectrum is that of independent particles, without local fields or spin–orbit coupling. The free electrons' damping isn't calculated, but taken as 0.1 eV. The transitions between bands are smeared by 0.1 eV, and their lifetimes, which would smooth peaks and dips, are left out.", "A reflectance is a flat surface's at normal incidence, and the colour is that of its mirror reflection in daylight. They and ε are means over polarisations. The film is free-standing and has that mean ε, and the sunlight is AM1.5G. The sphere is far smaller than the wavelength, and a value for a range is a mean over photon energy.", "These are the figures of the magnetic order that is given, and can change much with that order. The plasma energy and colour can be far off if the moments are false. Correlation, which makes the electrons of a narrow f band heavier, is left out, so the real plasma energies are probably lower. r²SCAN+U misplaces the f levels of Yb, so the transitions from or to them are unreliable.", "The remaining notes are on the crystal's structure and ground state.", "r²SCAN binds trivalent Yb too weakly, by about 0.6 eV for each Yb atom beyond its usual error, and divalent YbCl₂ by 0.4, in our tests against measurement. It also puts Yb's filled 4f levels too high, which narrows the gap of a compound of divalent Yb or closes it.", "r²SCAN+U can choose the wrong magnetic order, or give one to a crystal that really has none."], "caution": "Some of these results are doubtful; see the notes after them.", "structure": {"origin_choice": 2, "cell": {"a": 7.02, "c": 6.159}, "sites": [["Yb", "4a", 0, 0.75, 0.125], ["Mn", "4b", 0, 0.25, 0.375], ["O", "16h", 0, 0.0663, 0.1992]], "relaxed_in": "r²SCAN+U (U = 1.7 eV on Mn)", "starting_structure": "a guess, made by putting other elements into another crystal's structure, and relaxing or resizing it with learned potentials"}, "values": {"unscreened_plasma_energy_of_free_electrons_eV": null, "polarisation_of_plasmon_and_onset": "none, as they are those of the mean ε", "lowest_plasmon_eV": null, "interband_onset_eV": null, "reflectance_percent": {"450 nm": 19, "550 nm": 20, "633 nm": 17, "650 nm": 17}, "permittivity_at_633_nm": {"ε1": 5.8, "ε2": 0.71}, "interband_ε2": {"0.5 eV": 6.9, "0.75 eV": 2.1, "1 eV": 1.3, "1.25 eV": 1.2, "1.5 eV": 0.22, "2 eV": 0.64, "3 eV": 1.7, "5 eV": 5.3}, "colour_CIELAB": {"L*": 51, "a*": -4, "b*": 1, "C*": 4}, "sunlight_absorbed_by_an_opaque_piece_percent": 82, "daylight_through_a_10_nm_film_percent": 81, "width_of_hyperbolic_range_eV": 0.0, "absorption_of_a_small_sphere_in_water_um2_per_um3": {"400 to 700 nm": 3.9, "700 to 1350 nm": 1.6}, "mean_interband_ε2_from_800_to_2500_nm": 1.9}, "ground_state": {"method": "r²SCAN+U", "program": "dft", "energy_above_hull_meV_per_atom": 182, "magnetic_order": "ferrimagnetic", "kind_of_order_is_decided_in_this_method": false}, "notes_on_the_results": {"notes": ["In this method it is a semimetal, whose few free carriers depend on how the Fermi level is smeared. Their plasma energy comes out about 0.3 eV (0.2 across c and 0.4 along c), which is too rough to count as a value, and the plasmon gets none either.", "Up to 8 eV, the mean ε₂ of the transitions between bands has 5 peaks, of which the lowest in energy and the most prominent are 6.7 at 0.5 eV, 6.6 at 4.1 eV, 5.6 at 5.3 eV and 5.2 at 6.1 eV. It is already over 1 at 0.3 eV, the lowest energy that is looked at, so no onset is given. But it falls under 1 higher up. Counting only energies below 5 eV, it stays there longest from 1.28 eV, and that stretch ends at 2.22 eV.", "Between 0.5 and 5 eV, a small sphere of it in water absorbs with its most prominent peak at 0.64 eV, where its cross-section for each volume is 3.9 μm² per μm³ and ε is 1.2 + 5.0i for the polarisation that absorbs most. By 5 eV that cross-section has risen further, to 30. The sphere's plasmon needs ε₁ near −3.5 and a small ε₂.", "From 6.08 eV to 6.51 eV, ε₁ is negative for one polarisation and positive for another, and that is the widest of several such stretches. But to count as hyperbolic it has to be larger in size than ε₂ in both, and no such range is 0.05 eV wide. Within that stretch it comes nearest at 6.24 eV, where ε is 3.2 + 4.1i across c and −0.88 + 5.7i along c.", "The remaining notes are on the crystal's structure and ground state.", "The magnetic order is undecided, since the lowest states are too close to rank with confidence.", "The crystal comes out as a metal with its U, which suits insulators: a U favours moments, and an order of charges or orbitals that would open a gap can be missed.", "Spin–orbit coupling takes the ground state's density of states at the Fermi level from 0.26 to 1.51 per eV per atom. So large a change may come from a sharp peak, and is then unreliable."]}, "run_times": {"this_property": ["r²SCAN+U single point with independent-particle optics (12 atoms, 576 k-points, 69 empty bands, k·p interpolation between the k-points, spin-polarised): 18 min on 16 vCPUs (Intel Xeon)."]}}